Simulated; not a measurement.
{"formula": "V2Co4Ni3", "space_group": "C2/m", "property": "magnetic ground state among collinear orders", "method": {"name": "r²SCAN", "program": "dft", "known_error": "On metals of V to Ni other than oxides and halides in our tests, it told rightly whether a magnet has a net moment or is an antiferromagnet in 82 of 96, made strong magnets' net moments 14% too large on average, and gave moments to 13 of 22 that have no magnetic order. Its competing phases and elements may have used any of our builds. Put on one zero, their energies agreed within 0.13 meV per atom in nine of ten, but about one magnetic run in fifty ended in another state."}, "notes": ["The moments are spins alone, and a site's is that within a sphere whose radius is about 0.4 of its atom's shortest bond.", "A label such as Co1 counts that element's sites, in the structure's order.", "Moments that are too large can reverse the polarisation's sign, as they do in iron.", "r²SCAN puts the magnetic metals Cr, Fe and Co too low in energy beside many of their compounds, so one that has been made can seem unstable, most of all where that element is among its competing phases.", "In our tests r²SCAN made most magnetic metals' net moments too large, a few by over half. A weak moment can be several times too large, and even a large one may not be real."], "caution": "Some of these results are doubtful; see the notes after them.", "structure": {"cell": {"a": 7.867, "b": 3.541, "c": 7.502, "beta": 108.11}, "sites": [["V", "4i", 0.3348, 0, 0.7763], ["Co", "4i", 0.0029, 0, 0.6642], ["Co", "4i", 0.3299, 0, 0.1058], ["Ni", "2a", 0, 0, 0], ["Ni", "4i", 0.3323, 0, 0.4436]], "relaxed_in": "r²SCAN", "starting_structure": "a calculated one from the Alexandria database"}, "values": {"magnetic_order": "ferrimagnetic", "kind_of_order_is_decided_in_this_method": true, "net_moment_μB_per_formula_unit": 5.29, "magnetisation_T": 0.62, "site_moments_μB": {"V": -0.89, "Co1": 1.74, "Co2": 1.51, "Ni1": 0.34, "Ni2": 0.48}, "spin_polarisation_at_fermi_level_percent": -49, "list_of_orders": [{"order": "the ground state's order (spins opposed in none of the Co2–Co2 pairs at 2.45 Å, none of the Co1–Co1 pairs at 2.45 Å, all of the Co1–V pairs at 2.48 Å, all of the Co2–V pairs at 2.48 Å and none of the Co2–Co2 pairs at 3.51 Å)", "energy_meV_per_magnetic_atom": 0}, {"order": "spins opposed in all of the Co2–Co2 pairs at 2.45 Å, none of the Co1–Co1 pairs at 2.45 Å, all of the Co1–V pairs at 2.48 Å, none of the Co2–V pairs at 2.48 Å and all of the Co2–Co2 pairs at 3.51 Å (0.6 μB on V)", "energy_meV_per_magnetic_atom": 35}, {"order": "spins opposed in none of the Co2–Co2 pairs at 2.45 Å, all of the Co1–Co1 pairs at 2.45 Å, all of the Co1–V pairs at 2.48 Å, all of the Co2–V pairs at 2.48 Å and none of the Co2–Co2 pairs at 3.51 Å", "energy_meV_per_magnetic_atom": 38}]}, "ground_state": {"method": "r²SCAN", "program": "dft", "energy_above_hull_meV_per_atom": 81}, "notes_on_the_results": {"notes": ["By their coarse meshes of k-points, the list's energies can be several meV off.", "The polarisation is averaged over about 0.1 eV, and is negative since it favours the minority spin.", "Spins are parallel out to 2.45 Å, and opposed in all of the Co1–V pairs at 2.48 Å and in all of the Co2–V pairs at 2.48 Å.", "This is the lowest state found from 47 collinear starts. The list's distances and energies, per V or Co atom, are from rougher runs with fewer k-points, on the structure relaxed from parallel spins. Some spins of a parallel start turned over by themselves, so there is no relaxed parallel state to compare with. The list leaves out further states, from +52 up."]}}